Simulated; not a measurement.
{"formula": "LaAg3Se3", "space_group": "R-3", "property": "lattice thermal conductivity", "of": {"temperature_K": 600}, "method": {"name": "the phonons' Boltzmann equation with three-phonon, four-phonon and isotope scattering, and wave-like tunnelling between branches, on forces from r²SCAN+rVV10", "program": "The DFT code, phono3py 4.13 and FourPhonon 1.3, with our own scripts for the force constants", "known_error": "In our tests near 300 K, some in PBEsol, crystals that were too anharmonic for this method or had imaginary modes came out at 0.3 to 4 times the measured value."}, "notes": ["The crystal is taken as perfectly ordered, and any mixing of its elements on one kind of site, as in a solid solution, would usually lower the conductivity, and greatly if their masses differ widely.", "Wavevectors q are in the reciprocal axes of the conventional cell.", "The remaining notes are on the crystal's structure and ground state.", "r²SCAN+rVV10 puts Cu's and Ag's filled d levels too high, so such a compound's gap is typically 0.6 to 1.1 eV too narrow, and can close."], "caution": "Some of these results are doubtful; see the notes after them.", "values": {"conductivity_W_per_m_K": null}, "structure": {"cell": {"a": 7.509, "c": 21.143}, "sites": [["Ag", "18f", 0.0031, 0.3497, 0.3731], ["La", "6c", 0, 0, 0.1664], ["Se", "18f", -0.0064, 0.3338, 0.9101]], "relaxed_in": "r²SCAN+rVV10", "starting_structure": "a calculated one, made by putting other elements into a structure from the Materials Project or the Crystallography Open Database and relaxing it with the learned potential PET-OMat"}, "ground_state": {"method": "r²SCAN+rVV10", "program": "dft", "energy_above_hull_meV_per_atom": 34, "magnetic_order": "none"}, "notes_on_the_results": {"notes": ["The conductivity isn't settled, since in displacements as large as thermal motion's at 600 K the cubic forces are 34.9% of the harmonic ones, and we trust force constants of the lattice at rest only up to 30%. The fitted force constants give no imaginary phonon.", "Its phonons' widths are on average 22.9% of their frequencies, counting none as over 100%, where we trust this perturbation theory only up to 8%. Without four-phonon scattering, whose calculated rates are unsure once they are so high, the mean width would be 10.6%. The solution itself came to 0.30 W/(m K), as a mean over directions. That and the figures below may be far off, and count as no values. In our tests, crystals that were too anharmonic mostly came out at 0.4 to 0.9 times their measured conductivities, but CuI at 4 times. The force constants were fitted to the forces in 100 randomly displaced supercells, with Born charges found by perturbation theory with r²SCAN.", "By direction, the solution came to 0.29 W/(m K) in the plane of a and b, and 0.31 along c.", "The heat capacity is 1.67 MJ/(m³ K). In displacements as large as classical thermal motion's, the cubic forces are 35% of the harmonic ones. The strongest bonds set that figure, which says little of a loosely held atom. Over all the modes, most of which carry little heat, the phonons' widths are on average 22.9% of their frequencies, and would be 10.6% without four-phonon scattering. Four-phonon collisions make 37% of the scattering of those that carry the heat.", "Half of the heat is carried by phonons below 23 cm⁻¹, and nine tenths below 92, in a spectrum that reaches 198 and whose widest gap runs from 112 to 133. Half is carried by free paths of over 3.7 nm, in modes that hold 0.38% of the heat capacity. Half is carried by phonons that are faster than 1.5 km/s, and half by those that live longer than 2.1 ps. These medians follow whichever modes still carry the heat, so more scattering can raise them.", "By frequency, in steps of 20 cm⁻¹ from zero, the shares of the heat are 45, 36, 6, 2, 3, 1, 1, 3 and 4%, with 1% above 180. By branch, counted from the lowest at each wavevector, the first 6 carry 26, 23, 32, 1, 1 and 0%, and the other 36 together 16%.", "These are the 8 modes with the largest shares of the heat on this mesh of 729 wavevectors, each with its number of equivalent wavevectors, its frequency, speed and lifetime, and their joint share: branch 3 at q = (0, 0, 1/3), ×2, 18 cm⁻¹, 3.4 km/s, 14 ps, 9.6%; branch 3 at q = (1/9, 0, 0), ×6, 18 cm⁻¹, 3.0 km/s, 5.2 ps, 8.6%; branch 1 at q = (1/9, 0, 0), ×6, 8 cm⁻¹, 1.5 km/s, 12 ps, 4.5%; branch 2 at q = (1/9, 0, 1/3), ×6, 14 cm⁻¹, 1.8 km/s, 6.0 ps, 3.0%; branch 3 at q = (1/9, 0, 1/3), ×6, 25 cm⁻¹, 2.9 km/s, 2.2 ps, 2.8%; branch 3 at q = (0, 1/9, 1/3), ×6, 24 cm⁻¹, 2.9 km/s, 2.1 ps, 2.8%; branch 2 at q = (0, 1/9, 1/3), ×6, 14 cm⁻¹, 1.8 km/s, 4.9 ps, 2.4%; branch 2 at q = (1/9, 0, 0), ×6, 11 cm⁻¹, 1.9 km/s, 3.8 ps, 2.4%. The modes nearest Γ also stand for the longer waves that the mesh misses, so their shares, and those of the lowest frequencies, depend on the mesh. The four-phonon rates are sampled at random, so the lifetime and share of a mode that is scattered mostly that way can be far off.", "It would be 25% higher without four-phonon scattering, the same with one isotope of each element, and the same by relaxation times, which treat every collision as resisting the flow. Tunnelling between modes gives 67% of it, or 0.20 W/(m K), which is left out of the shares of the heat above. Our own correction for the longest sound waves, which phono3py's mesh samples poorly, gives 6% of the conductivity. In grains of 100 nm, whose walls scatter every phonon, it is 0.29 W/(m K), or 97% as much. That includes 0.20 W/(m K) of tunnelling, which was calculated again with the walls' scattering added to the modes' widths. Of the heat in those grains, tunnelling aside, half is carried below 24 cm⁻¹ and nine tenths below 101, and the lowest three branches carry 79%. With tunnelling, the conductivity within such a grain is 0.28 W/(m K) along a, 0.28 along b and 0.30 along c. Tunnelling isn't calculated again for the mean values without four-phonon scattering and with one isotope of each element, but is held at 0.20 W/(m K).", "By the fitted force constants, the lowest optical mode at Γ is 44 cm⁻¹, moving the atoms mostly perpendicular to c, with 87% of its kinetic energy on Ag and 13% on Se; and the lowest mode of the waves that double the cell, at q = (0, 0, 3/2), is 30 cm⁻¹, moving the atoms mostly perpendicular to c, with 41% of its kinetic energy on Ag, 33% on Se and 25% on La. Under 40 cm⁻¹ the fit can be off by tens of cm⁻¹, and can hide a weak instability. A mode can be low because its atoms are heavy, so these shares needn't show which atom is held most loosely.", "At 600 K its phonons are strongly damped. Heat then also shifts their frequencies, which is left out, and can change the value by a third or more.", "A separate calculation of its harmonic spectrum, by frozen waves, found no imaginary mode at its own wavevectors."]}, "run_times": {"this_property": ["Drawing of randomly displaced supercells: 2 s on 4 vCPUs (AMD EPYC).", "r²SCAN+rVV10 single point, 104 runs: from 11 s (42 atoms, 6 k-points) to 88 s (56 atoms, 2×2×2 k-mesh) on 16 vCPUs (AMD EPYC), summing to 48 min.", "r²SCAN DFPT permittivity and Born charges with their ground state (14 atoms, 4×4×4 k-mesh, further k-points of its own for the field's response): 1.7 min on 16 vCPUs (AMD EPYC).", "phono3py and FourPhonon, phonon Boltzmann transport with three-phonon scattering and randomly sampled four-phonon processes, after a fit of force constants to given forces (14 atoms, 729 three-phonon q-points): 6.1 min on 16 vCPUs (AMD EPYC).", "Together these used 15 vCPU-hours."]}}